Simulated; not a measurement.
{"formula": "Ba4Bi3CuO12", "space_group": "Im-3m", "property": "magnetic ground state among collinear orders", "method": {"name": "r²SCAN", "program": "dft", "known_error": "On oxides and halides that come out as metals without a U in our tests, it told rightly whether a magnet has a net moment or is an antiferromagnet in 25 of 44, and gave moments to 32 of 38 that have no magnetic order. Its competing phases and elements may have used one too. Put on one zero, their energies agreed within 0.13 meV per atom in nine of ten, but about one magnetic run in fifty ended in another state."}, "notes": ["The moments are spins alone, and a site's is that within a sphere whose radius is about 0.4 of its atom's shortest bond.", "The values with spin–orbit coupling rest on a further run, with no atom moved and the spins started along c. All the others leave it out.", "r²SCAN binds monovalent Cu in oxides too weakly against divalent Cu and the metal, by about 0.1 eV for each Cu atom in our test against measurement. So it makes Cu₂O unstable against CuO and Cu, though the real one is stable.", "Without a U, r²SCAN can turn an insulating oxide or halide with moments into a metal.", "r²SCAN can give a metal moments that are too large, or that the real one lacks, and can choose the wrong order."], "caution": "Some of these results are doubtful; see the notes after them.", "structure": {"cell": {"a": 8.485}, "sites": [["Ba", "8c", 0.25, 0.25, 0.25], ["Bi", "6b", 0, 0.5, 0.5], ["Cu", "2a", 0, 0, 0], ["O", "12d", 0.25, 0, 0.5], ["O", "12e", 0.2517, 0, 0]], "relaxed_in": "r²SCAN", "starting_structure": "a calculated one from the Alexandria database"}, "values": {"magnetic_order": "ferromagnetic", "kind_of_order_is_decided_in_this_method": true, "net_moment_μB_per_formula_unit": 0.5, "magnetisation_T": 0.019, "site_moments_μB": {"Cu": 0.46}, "spin_polarisation_at_fermi_level_percent": -73, "with_spin_orbit": {"sizes_of_spin_moments_μB": {"Cu": 0.42}, "net_spin_moment_μB_per_formula_unit": 0.4}, "without_it_on_the_same_k_points": {"sizes_of_spin_moments_μB": {"Cu": 0.44}, "net_spin_moment_μB_per_formula_unit": 0.41}, "list_of_orders": [{"order": "parallel spins", "energy_meV_per_magnetic_atom": 0}, {"order": "spins opposed in 1/4 of the Cu–Cu pairs at 7.35 Å", "energy_meV_per_magnetic_atom": 15.5}, {"order": "spins opposed in half of the Cu–Cu pairs at 7.35 Å", "energy_meV_per_magnetic_atom": 29}, {"order": "spins opposed in all of the Cu–Cu pairs at 7.35 Å", "energy_meV_per_magnetic_atom": 41}]}, "ground_state": {"method": "r²SCAN", "program": "dft", "energy_above_hull_meV_per_atom": 18}, "notes_on_the_results": {"notes": ["By their coarse meshes of k-points, the list's energies can be several meV off.", "The polarisation is averaged over about 0.1 eV, and is negative since it favours the minority spin.", "This is the lowest state found from nine collinear starts. The list's distances and energies, per Cu, are from rougher runs with fewer k-points, on the structure relaxed from parallel spins. With the two compared states relaxed and with the full k-points, the best other state of short period (spins opposed in half of the pairs at 7.35 Å) lies 16.4 meV per Cu higher. An order that turns over less often, as with two layers up and two down, or unevenly, as with one spin in four, lies closer to parallel spins, at +6.5 meV per Cu with the full k-points, but isn't counted as the best other state. The list leaves out the state without moments, which lies at +54."]}}